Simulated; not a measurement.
{"formula": "Sc5Co4Ru", "space_group": "P4/mmm", "property": "orbital make-up of the electronic states", "method": {"name": "r²SCAN, with Löwdin's projections of the states", "program": "our DFT code", "known_error": "In our tests on 61 crystals, our DFT code and VASP agreed within 0.05 eV on a centre and 1 point on a share nine times in ten, but another choice of orbitals often changes a share by 10 to 60% of itself, and typically moves a centre by 0.1 eV, or by 0.3 for an early metal's d and 0.7 for a metal's p."}, "notes": ["Our DFT code projects the states on free atoms' orbitals, made orthogonal by Löwdin's method, and our own script averages over energy, so counts and shares are approximate.", "A shell's centre is the mean energy of the middle 80% of its filled states, over all its element's atoms, and its marks are the means around their 10% and 90% points. Its count includes its share of the bonds, so a formally empty shell has one too.", "Energies are from the Fermi level, and states are counted down to −12 eV, or −17 for Sc 3d. A shell may have gaps between its marks, so its centre is a mean and needn't be a level. Weight in a distant band can pull a mark far out, and the centre too.", "Densities of states are of both spins, and are converged to about 5%, except beside narrow peaks and in dips. Those at the Fermi level are averaged over about 0.1 eV, so beside a steep edge they take in its tail.", "The rest of the states lies in shells that aren't named, such as most elements' outer s, or in no orbital, as between the atoms. Most metals' empty p shells aren't projected on, so their neighbours' counts and shares take in part of that weight.", "The d shell of Sc is wide enough to take in part of the neighbours' states, so its weight in the filled states and at the Fermi level can be too high.", "The remaining notes are on the crystal's structure and ground state.", "r²SCAN puts the magnetic metals Cr, Fe and Co too low in energy beside many of their compounds, so one that has been made can seem unstable, most of all where that element is among its competing phases.", "r²SCAN can give a metal moments that are too large, or that the real one lacks, and can choose the wrong order."], "structure": {"cell": {"a": 3.176, "c": 15.552}, "sites": [["Sc", "1a", 0, 0, 0], ["Sc", "2g", 0, 0, 0.199], ["Sc", "2g", 0, 0, 0.3988], ["Co", "2h", 0.5, 0.5, 0.0985], ["Co", "2h", 0.5, 0.5, 0.2955], ["Ru", "1d", 0.5, 0.5, 0.5]], "relaxed_in": "r²SCAN", "starting_structure": "a calculated one from the Alexandria database"}, "values": {"filled_shells": {"Sc 3d": {"electrons_per_atom": 2.0, "centre_eV": -1.7, "lower_mark_eV": -3.3, "upper_mark_eV": -0.5}, "Co 3d": {"electrons_per_atom": 7.9, "centre_eV": -1.63, "lower_mark_eV": -2.8, "upper_mark_eV": -0.7}, "Ru 4d": {"electrons_per_atom": 7.6, "centre_eV": -1.8, "lower_mark_eV": -3.1, "upper_mark_eV": -0.7}}, "states_at_the_fermi_level_per_eV_per_atom": 0.32, "mean_states_per_eV_per_atom_in_ranges_from_the_fermi_level": {"−1.5 to 0 eV": 1.66, "−0.3 to 0 eV": 0.45, "0 to 0.3 eV": 0.28, "0 to 1.5 eV": 0.47}, "shares_at_the_fermi_level_percent": {"Sc 3d": 39, "Co 3d": 22, "Ru 4d": 7, "the rest": 32}, "states_at_the_fermi_level_per_eV_per_atom_of_its_element": {"Sc 3d": 0.25, "Co 3d": 0.17, "Ru 4d": 0.22}}, "ground_state": {"method": "r²SCAN", "program": "our DFT code", "energy_above_hull_meV_per_atom": 3, "magnetic_order": "antiferromagnetic"}, "notes_on_the_results": {"notes": ["Within 1.5 eV of the Fermi level the density of states, per eV and atom and averaged over about 0.1 eV, is highest (2.57) at −1.10 eV. It stays above half of that from −2.83 to −0.58 eV, which reaches beyond those 1.5 eV. Within 1.5 eV of the Fermi level it is lowest (0.23) at +0.30 eV."]}, "run_times": {"this_property": ["Our DFT code, r²SCAN single point with density of states (10 atoms, 363 k-points, 2,205-point k-mesh for the density of states, spin-polarised): 92 s on 16 vCPUs (AMD EPYC)."]}}